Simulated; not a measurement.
{"fragment": "HCOOH", "formula": "CH2O2", "covered_by": "(CH3)3CN*, 3 in the cell, or 1.7 a nm²", "face": "Mo(110)", "about": "Part of a network of reactions for the thermal atomic layer deposition of Mo on itself. The slab was cut from the crystal at rev-vdW-DF2's lattice (a = 3.149 Å), and is 6.7 Å thick, with its lowest 50% of atoms held. In rev-vdW-DF2's tests of this slab with Cl, CO and an adatom, a finer k-mesh than the energies' moved an energy of adsorption by up to 0.03 eV (1.5%), a wider cell (where the site was the same) by 0.02 eV (0.8%), and more held layers by 0.02 eV (0.9%), where the percentages are of those energies' mean size. ", "method": "Plane-wave PAW DFT in our DFT code. rev-vdW-DF2 made the structures and vibrations, from starts that learned potentials proposed, and r²SCAN+rVV10, optB88-vdW and RPBE are single points on those structures. optB88-vdW is close kin to rev-vdW-DF2, so their agreement shows little. RPBE has no dispersion, so it binds large fragments too weakly, to the slab and to each other. A star marks what is adsorbed. Energies are electronic, with no zero-point energy unless they say so. PET-MAD ran with D3 dispersion. The slab is Mo100, with its lowest 50 atoms held, in a cell of 1.75 nm² by 25 Å, with a dipole correction. Its k-mesh is 2×2 shifted for structures and 3×3 for energies, which are extrapolated from a Gaussian smearing of 0.2 eV. Each energy had a search for lower electronic states. rev-vdW-DF2's also tested for a magnet, and the other methods have spin only where it found one. In a bond or a structure the slab's atoms are marked (s) and the layer's (l), and z is from the slab's highest atom under the layer alone. Atoms count as bonded within 1.22 times the sum of their covalent radii plus 0.1 Å, and hollows of different stacking aren't told apart. Wavenumbers are with the slab held still, so by the reduced mass the stretch of a bond to one of its atoms is too low, by up to about half where that atom is much the lighter. The layer is held still too, so the stretch of a heavy atom's bond to one of its light atoms can be several times too low. The layer's copies are spectators, and whatever the equation names is added to them. Every structure has that same count, which stay whole on the slab but are arranged anew, and its energy is taken against the layer alone, as its own search arranged it, which needn't be the lowest way. What is added can squeeze the spectators into the rest of a small cell, which can cost more than on a wide face at this coverage. Only a metal atom that is added, bare or in a complex, may bond to spectators, and not if one of its ligands is their like. Any other bond to one counts as another species, and so as another step. Whether such a layer would form, or last at a process's temperature, isn't tested here.", "the_layer_alone_in_rev-vdW-DF2": {"copies_by_their_bonds": {"N to 3 Mo": 3}}, "known_errors": ["Against 9 binding energies of H, O and small molecules on Ru, Rh and Ir, derived from measurements, the mean absolute error was 0.33 eV (29% of the mean size) in rev-vdW-DF2, 0.49 (43%) in r²SCAN+rVV10, 0.33 (29%) in optB88-vdW and 0.29 (25%) in RPBE. In rev-vdW-DF2, all of them were too strong. RPBE's error is mostly that of NH₃ and two alkanes, which it binds too weakly or not at all. In rev-vdW-DF2, 7 differences between them of over 0.2 eV (0.61 on average) were 25% off, and 100% had the right sign. So rev-vdW-DF2 missed our pass mark (0.2 eV and 25%, with differences under 50% off and 85% right in sign). Trends between faces are barely tested. No measured case had a halogen, a precursor or a large ligand, or was on Mo or a compound.", "That check is of clean faces. Among spectators only two values were checked, water's binding among O on Ru and CO's barrier to burning among O on Rh (with 0.44 of a layer, against the measured 0.5), and the mean absolute error was 0.18 eV (20% of the mean size) in rev-vdW-DF2, 0.33 (37%) in r²SCAN+rVV10, 0.18 (21%) in optB88-vdW and 0.27 (30%) in RPBE. These are too few for a pass.", "A lower arrangement may exist. A fragment that is no step's reactant has seldom had such a start.", "Of 161 random states and tops on covered faces, a search twice as long from another seed found one lower by over 0.1 eV for 29 (18%), by 1.12 eV at most, and only a higher one for 25. It found one for 1 of the 2 that had none.", "In 14 random cases with no spin in the narrower cells, VASP's r²SCAN+rVV10 gave the saddles' heights over their two ends within 0.008 eV of this program's on average (1.0% of their mean size), and 0.04 eV at worst."], "search": "The learned potential PET-MAD relaxed 73 starts, and then 32 changes to the lowest. Some were set aside, as it broke up (2 starts). Another learned potential relaxed the lowest again. DFT relaxed 4 of the proposed structures.", "reaction": "HCOOH(g) → HCOOH*", "its_energy_eV": {"covered": {"rev-vdW-DF2": -1.74, "r²SCAN+rVV10": -1.98, "optB88-vdW": -1.78, "RPBE": -0.64, "range": "1.34 eV, 87% of their mean size (0.24 eV without RPBE)", "signs": "agree"}, "clean": {"rev-vdW-DF2": -1.69, "r²SCAN+rVV10": -1.93, "optB88-vdW": -1.72, "RPBE": -0.67}}, "rise_from_the_clean_face_eV": {"rev-vdW-DF2": -0.04, "r²SCAN+rVV10": -0.04, "optB88-vdW": -0.06, "RPBE": 0.03, "range": "0.09 eV, of values near zero (0.02 eV without RPBE)", "signs": "too near zero to tell"}, "in_rev-vdW-DF2": {"bonded": "O to 2 Mo; C to 1 Mo; O to 1 Mo", "bonded_on_the_clean_face": "O to 2 Mo; C to 1 Mo; O to 1 Mo", "bonds_to_the_slab_Å": {"O1–Mo(s)": [2.15, 2.17], "C2–Mo(s)": [2.21], "O4–Mo(s)": [2.25]}, "own_bonds_Å": {"O1–C2": 1.41, "C2–H3": 1.1, "C2–O4": 1.48, "O4–H5": 0.98}, "bader_charge_e": -1.03, "bader_charges_e": {"O1": -1.1, "C2": 0.57, "H3": 0.03, "O4": -1.08, "H5": 0.55}, "work_function_eV": {"the_layer_alone": 3.92, "with_it": 3.76}, "wavenumbers_cm-1": "136 169 238 307 355 452 479 545 771 879 1081 1184 1251 2910 3479", "to_the_nearest_spectators_Å": ["O4–H(l) 2.58", "H3–H(l) 3.04", "O1–H(l) 3.82"], "structure_Å": "O1 0.00 0.00 1.59; C2 -1.32 -0.41 1.87; H3 -1.33 -1.00 2.81; O4 -2.14 0.81 2.13; H5 -1.60 1.47 2.60; Mo(s) 0.89 -1.20 0.01; Mo(s) 0.00 1.40 -0.05; Mo(s) -1.94 -1.31 -0.04; Mo(s) -2.83 1.37 0.07; H(l) -4.56 0.20 2.80; H(l) -3.27 -3.35 2.84; H(l) 1.67 -3.14 2.98"}, "notes": ["Some of the clean face's values are from a cell of another width."], "run_times": ["a search for a fragment's layers with the learned potential PET-MAD (226 atoms): 4,236 s on 16 vCPUs (AMD EPYC).", "anneals by molecular dynamics, and relaxations with a learned potential, and not DFT (142 atoms): 165 s on one shared H100.", "relaxations with a learned potential, and not DFT, 2 runs (142 to 147 atoms): 2 to 3 s each on one shared H100.", "rev-vdW-DF2 relaxation of a slab in our DFT code, 8 runs (142 to 147 atoms): 279 to 2,213 s each on 16 vCPUs (AMD EPYC, Intel Xeon).", "rev-vdW-DF2 single point on a slab in our DFT code, with a search for lower electronic states, 2 runs (142 atoms): 83 to 881 s each on 16 vCPUs (AMD EPYC).", "a search for a fragment's poses with the learned potential PET-MAD (105 atoms): 440 s on 16 vCPUs (AMD EPYC).", "a search for a fragment's poses among spectators with the learned potential PET-MAD (147 atoms): 764 s on 16 vCPUs (AMD EPYC).", "r²SCAN+rVV10 single point on a slab in our DFT code, with a search for lower electronic states, 2 runs (142 to 147 atoms): 296 to 399 s each on 16 vCPUs (AMD EPYC).", "optB88-vdW single point on a slab in our DFT code, with a search for lower electronic states, 2 runs (142 to 147 atoms): 107 to 157 s each on 16 vCPUs (AMD EPYC).", "RPBE single point on a slab in our DFT code, with a search for lower electronic states, 2 runs (142 to 147 atoms): 97 to 315 s each on 16 vCPUs (AMD EPYC, Intel Xeon).", "a run of our DFT code that needed more memory (147 atoms): 867 s on 16 vCPUs (Intel Xeon).", "rev-vdW-DF2 single point on a slab in our DFT code, with a search for lower electronic states (147 atoms): 555 s on 32 vCPUs (Intel Xeon).", "rev-vdW-DF2 force constants of an adsorbate by finite differences in our DFT code (147 atoms): 1,591 s on 16 vCPUs (AMD EPYC)."]}